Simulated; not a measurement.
{"formula": "Na2TlCeBr6", "space_group": "R3", "property": "electric field gradients and quadrupole couplings", "method": {"name": "r²SCAN+U (U = 1 eV on Ce)", "program": "dft", "known_error": "In our tests on 74 crystals, none a known magnet or with a U, 83 quadrupole couplings lay typically 10% from the measured ones, but small ones can be far off, and in four salts with nearly degenerate d orbitals Fe's Mössbauer splittings were mostly 1.6 to 3 times too large."}, "notes": ["The gradients are for atoms at rest. Vzz is the tensor's principal value of largest size. A coupling is the size of eQVzz/h, for the isotope's tabulated quadrupole moment Q (Stone, IAEA, INDC(NDS)-0833, 2021). A site's number counts its element's sites in the structure's order.", "Spin–orbit coupling is left out, which can move the gradients at and beside Tl and Ce. In our tests it moved some heavy elements' by next to nothing, and Bi's in Bi₂Se₃ by over half.", "We haven't compared a gradient at Tl with measurement, so the known error doesn't cover it.", "The gradients are those of the magnetic state, whose order, uneven filling of the orbitals or slight distortion can give a site a gradient or an asymmetry that the structure's symmetry forbids. Where it makes a site's atoms differ, the largest is given. An NQR line leaves out the hyperfine field of that order, which would split it.", "The remaining notes are on the crystal's structure and ground state.", "In our tests on UO₂, CeO₂ and CeF₃, the gap in r²SCAN+U was about 1 to 3 eV too narrow (against the measured gaps in Chen and Kaltsoyannis, J. Phys. Chem. C 126, 11426, 2022; Lukens et al., Chemical Science, 2023; and Itoh et al., Journal of Luminescence, 2009).", "r²SCAN+U can choose the wrong magnetic order, or give one to a crystal that really has none."], "caution": "Some of these results are doubtful; see the notes after them.", "structure": {"cell": {"a": 7.614, "c": 20.669}, "sites": [["Na", "3a", 0, 0, 0], ["Na", "3a", 0, 0, 0.4874], ["Tl", "3a", 0, 0, 0.1991], ["Ce", "3a", 0, 0, 0.6818], ["Br", "9b", 0.0109, 0.3412, 0.7513], ["Br", "9b", 0.0177, 0.6123, 0.2558]], "relaxed_in": "r²SCAN+U (U = 1 eV on Ce)", "starting_structure": "a calculated one from the Alexandria database"}, "values": {"sites": {"Na1": {"Vzz_1e21_V_per_m2": 0.06, "asymmetry": 0.0, "isotope": "23Na", "quadrupole_coupling_size_MHz": 0.151, "highest_NQR_line_MHz": 0.075}, "Na2": {"Vzz_1e21_V_per_m2": 0.0}, "Tl": {"Vzz_1e21_V_per_m2": 4.43, "asymmetry": 0.0}, "Ce": {"Vzz_1e21_V_per_m2": null}, "Br1": {"Vzz_1e21_V_per_m2": 6.78, "asymmetry": 0.88, "Vzz_axis": "towards a neighbouring Ce", "isotope": "79Br", "quadrupole_coupling_size_MHz": 50.6, "highest_NQR_line_MHz": 28.4}, "Br2": {"Vzz_1e21_V_per_m2": 5.46, "asymmetry": 0.77, "Vzz_axis": "at 87° to its shortest bond (to Na)", "isotope": "79Br", "quadrupole_coupling_size_MHz": 40.8, "highest_NQR_line_MHz": 22.3}}}, "ground_state": {"method": "r²SCAN+U", "program": "dft", "energy_above_hull_meV_per_atom": 33, "magnetic_order": "ferromagnetic", "kind_of_order_is_decided_in_this_method": false}, "notes_on_the_results": {"notes": ["In 10²¹ V/m², Vzz comes out as +0.34 (asymmetry 0.00) at Ce. That isn't given as a value, since the f shell may be partly filled, and this calculation can't be relied on for which of its orbitals are filled.", "By Löwdin's projections, Br1's p orbital along the axis of Vzz holds 1.77 electrons, and the two across it 1.88 each on average; Br2's p orbital along the axis of Vzz holds 1.77 electrons, and the two across it 1.87 each on average. These counts move charge from anions to cations, so they compare only between sites with like neighbours, and to about 0.03 electron. In our tests an imbalance of under 0.2 electron followed the gradient poorly.", "At Na2, Vzz is under 0.005 in size, and is counted as zero.", "Where the asymmetry is near 1, Vzz's sign and axis say little.", "The remaining notes are on the crystal's structure and ground state.", "The magnetic order is undecided, since the lowest states are too close to rank with confidence. The spins lie 7.6 Å or more apart and hardly couple, so they would be paramagnetic at all but the lowest temperatures.", "The electrons with a U may settle in several states, and this is the lowest that a search found in this cell."]}, "run_times": {"this_property": ["r²SCAN+U single point with electric field gradients (10 atoms, 128 k-points, spin-polarised): 46 s on 16 vCPUs (Intel Xeon).", "r²SCAN+U single point (10 atoms, 128 k-points, spin-polarised): 32 s on 16 vCPUs (Intel Xeon).", "Together these used 21 vCPU-minutes."]}}